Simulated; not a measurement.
{"material": "Pd(001) on Al₂O₃(0001) (corundum structure)", "family": "metal films on oxides and halides", "design": {"metal": "Pd(001)", "substrate": "Al2O3(0001)"}, "interface": "Pd(001) on Al₂O₃(0001) (corundum structure)", "metal_structure": "fcc", "model": "A clean film on a clean face, at 0 K. It is strained to a common cell with at least six of its atoms to a layer, and never to a smaller one or a multiple of that, even where the two lattices match, so it usually meets the face at many different sites. The work of adhesion is the work to part them, or twice the metal's surface energy if that is less. The contact angle follows from it by the Young–Dupré equation.", "method": "r²SCAN+rVV10 with PAW at 450 eV, in the DFT code. The learned potential PET-MAD searched for the face's reconstruction and the film's placing, and DFT relaxed the lowest that it found, with the ceramic's lower half held and the film's outer layers rigid. There is no dipole correction. Each material's crystal and surface energy, and an insulator's band edges, were calculated once beforehand, and aren't among this design's timed runs.", "check_against_measurements": {"summary": "The work of adhesion was compared with published wetting, mostly read at second hand (Harding 1970, Ogino 1973, Li 1992, Gladkikh 2015, and others). Nearly all is of liquid drops, whose works were divided by 0.78, the median ratio of the liquids' measured tensions to the calculated surface energies. On 46 pairs, changes were 0.73 J/m² off, against 0.84 for predicting none, but changes of substrate alone were no better than predicting none, and Fe, Co and Ni on silica came out about 1 J/m² too low. So the least change is supported only for a change of metal. A single contact angle, fitted to all pairs, does better, at 0.60. Pairs that reacted in the laboratory were left out, though some are allowed here, such as Ti on MgO. The angle was not scored, and the height and the barrier are unchecked. Three pairs that were found later, on Y₂O₃ and BaTiO₃, were missed by 0.4 to 0.6 J/m², and leave those figures nearly as they are. Only 16 of the listed crystals were compared, so the rest are unchecked, as are films of Sb, Bi and compounds.", "properties": {"work of adhesion": {"bar": "missed, with an error in a change of 0.73 J/m² where at most 0.45 was allowed, and 73% of signs right where 80% were needed", "least_change_taken_as_resolved": "0.8 J/m²"}}, "failed": {"a work of adhesion's change between two substrates": "an error in a change of 0.68 J/m², against a bar of 0.45 and 0.60 for predicting no change"}}, "known_limit": "The work to part is the strained film's, while the metal's surface energy is the unstrained one. The contact angle, the cap on the work of adhesion and any interface energy therefore mix the two, and may be biased where the strain changes the film's area by over 5%, as it does in this cell. The size of that bias wasn't calculated.", "work_of_adhesion_J_per_m2": 1.4, "work_to_part_J_per_m2": 1.4, "work_to_part_before_sides_relax_J_per_m2": 1.8, "work_to_part_by_PET_MAD_J_per_m2": 0.94, "given_back_as_sides_relax_J_per_m2": {"film": 0.11, "ceramic": 0.3}, "contact_angle_degrees": 110, "metal_surface_energy_J_per_m2": 2.1, "ceramic_surface_energy_mean_of_both_faces_J_per_m2": 2.13, "first_layer_above_highest_ceramic_atom_angstrom": 1.91, "first_layer_to_nearest_ceramic_atom": {"Pd–Al": {"least_angstrom": 2.36, "mean_angstrom": 2.7, "film_atoms": 12, "film_atoms_near_the_least": 5, "near_means_within_angstrom": 0.35}, "Pd–O": {"least_angstrom": 2.32, "mean_angstrom": 2.63, "film_atoms": 12, "film_atoms_near_the_least": 7, "near_means_within_angstrom": 0.35}}, "in_the_top_angstrom_of_a_cell_of_the_bare_face": "1 Al and 3 O", "area_angstrom2": 97.8, "film_principal_strains": [0.0575, 0.0176], "angle_as_laid_between_film_shortest_in_plane_bond_and_face_shortest_repeat_degrees": 13.9, "k_mesh": [3, 2, 1], "electron_barrier_with_HSE06_edges_eV": 5.55, "ceramic_HSE06_gap_on_its_mesh_eV": 8.16, "barrier_range_over_the_middle_atoms_eV": 0.25, "barrier_definition": "The bulk's HSE06 conduction edge, lined up on the electrostatic potential at the slab's middle atoms, less the slab's r²SCAN+rVV10 Fermi level. The range is the span of those atoms' line-ups. That span is between single sites of a thin, relaxed slab, and isn't the mean's error. In 173 test designs the innermost atoms alone moved the mean by at most about 0.25 eV.", "bulk_HSE06_and_r2SCAN_edges_seconds_on_16_CPUs": 27, "structure_relaxed_by_PET_MAD": {"cell_angstrom": [[0.0, 8.231, 0.0], [-11.88, 4.115, 0.0], [0.0, 0.0, 25.786]], "elements": ["Al", "Al", "Al", "Al", "Al", "O", "O", "O", "O", "O", "O", "O", "O", "O", "O", "O", "O", "O", "O", "O", "Al", "Al", "Al", "Al", "Al", "Al", "Al", "Al", "Al", "Al", "O", "O", "O", "O", "O", "O", "O", "O", "O", "O", "O", "O", "O", "O", "O", "Al", "Al", "Al", "Al", "Al", "Al", "Al", "Al", "Al", "Al", "O", "O", "O", "O", "O", "O", "O", "O", "O", "O", "O", "O", "O", "O", "O", "Al", "Al", "Al", "Al", "Al", "Al", "Al", "Al", "Al", "Al", "O", "O", "O", "O", "O", "O", "O", "O", "O", "O", "O", "O", "O", "O", "O", "Al", "Al", "Al", "Al", "Al", "Pd", "Pd", "Pd", "Pd", "Pd", "Pd", "Pd", "Pd", "Pd", "Pd", "Pd", "Pd", "Pd", "Pd", "Pd", "Pd", "Pd", "Pd", "Pd", "Pd", "Pd", "Pd", "Pd", "Pd", "Pd", "Pd", "Pd", "Pd", "Pd", "Pd", "Pd", "Pd", "Pd", "Pd", "Pd", "Pd", "Pd", "Pd", "Pd", "Pd", "Pd", "Pd", "Pd", "Pd", "Pd", "Pd", "Pd", "Pd"], "positions_angstrom": [[-7.13, 6.857, 5.5], [-9.506, 10.972, 5.5], [-0.002, 2.741, 5.5], [-2.378, 6.857, 5.5], [-4.754, 2.741, 5.5], [-3.252, 5.422, 5.658], [-5.628, 9.538, 5.658], [-8.004, 5.422, 5.658], [-10.38, 9.538, 5.658], [-0.876, 1.307, 5.658], [-5.45, 6.817, 5.659], [-7.826, 10.933, 5.659], [-10.203, 6.817, 5.659], [-0.698, 6.817, 5.659], [-3.074, 2.702, 5.659], [-5.559, 4.216, 5.658], [-7.935, 8.332, 5.658], [-10.311, 4.216, 5.658], [-0.807, 4.216, 5.658], [-3.183, 8.332, 5.658], [-7.13, 4.114, 6.536], [-9.506, 8.229, 6.536], [-0.002, 8.229, 6.536], [-2.378, 4.114, 6.536], [-4.754, 8.229, 6.536], [-4.754, 5.486, 6.803], [-7.13, 9.601, 6.803], [-9.506, 5.486, 6.803], [-0.002, 5.486, 6.803], [-2.378, 1.37, 6.803], [-3.855, 4.111, 7.804], [-6.231, 8.226, 7.804], [-8.607, 4.111, 7.804], [-10.983, 8.226, 7.804], [-1.479, 8.226, 7.804], [-8.763, 6.952, 7.804], [-11.139, 11.067, 7.804], [-1.635, 2.836, 7.804], [-4.011, 6.952, 7.804], [-6.387, 2.836, 7.804], [-6.394, 5.396, 7.804], [-8.77, 9.512, 7.804], [-11.146, 5.396, 7.804], [-1.641, 5.396, 7.804], [-4.017, 9.512, 7.804], [-7.128, 6.859, 8.661], [-9.504, 10.974, 8.661], [0.0, 2.744, 8.661], [-2.376, 6.859, 8.661], [-4.752, 2.744, 8.661], [-7.13, 4.116, 9.15], [-9.502, 8.233, 9.159], [-0.005, 0.0, 9.154], [-2.376, 4.115, 9.157], [-4.751, 8.231, 9.159], [-5.664, 6.863, 9.992], [-8.031, 10.963, 9.978], [-10.406, 6.861, 9.99], [-0.909, 6.854, 9.989], [-3.27, 2.731, 9.984], [-7.862, 8.141, 10.019], [-10.233, 4.02, 9.96], [-0.736, 4.027, 10.02], [-3.106, 8.134, 9.979], [-5.484, 4.021, 9.971], [-7.872, 5.594, 9.985], [-10.243, 9.696, 9.988], [-0.749, 1.478, 9.988], [-3.112, 5.587, 9.991], [-5.499, 9.697, 9.984], [-4.754, 5.486, 10.971], [-7.124, 9.62, 10.972], [-9.512, 5.473, 10.964], [0.007, 5.503, 10.979], [-2.385, 1.362, 10.975], [-7.121, 6.852, 11.257], [-9.513, 10.983, 11.239], [0.015, 2.739, 11.257], [-2.392, 6.863, 11.254], [-4.75, 2.741, 11.24], [-6.251, 5.539, 12.132], [-8.638, 9.678, 12.16], [-11.013, 5.521, 12.1], [-1.501, 5.562, 12.184], [-3.9, 1.414, 12.12], [-4.031, 4.155, 12.094], [-6.427, 8.265, 12.202], [-8.792, 4.158, 12.099], [-11.143, 8.267, 12.165], [-1.692, 8.272, 12.15], [-3.977, 6.777, 12.128], [-6.319, 2.646, 12.124], [-8.699, 6.759, 12.172], [-11.09, 10.891, 12.099], [-1.55, 2.643, 12.192], [-7.131, 4.11, 12.539], [-9.46, 8.241, 12.657], [-0.016, 8.227, 12.569], [-2.38, 4.119, 12.573], [-4.742, 8.236, 12.683], [-8.986, 10.402, 14.575], [-6.981, 8.324, 14.458], [-5.038, 6.198, 14.564], [-14.898, 12.441, 14.582], [-12.958, 10.354, 14.564], [-11.039, 8.322, 14.553], [-8.985, 6.227, 14.526], [-7.031, 12.424, 14.93], [-5.037, 10.419, 14.627], [-14.916, 8.313, 14.883], [-12.972, 14.504, 14.558], [-10.986, 12.434, 14.813], [-9.015, 12.437, 16.57], [-7.018, 10.283, 16.499], [-5.022, 8.306, 16.438], [-14.934, 14.433, 16.511], [-12.963, 12.428, 16.514], [-10.972, 10.333, 16.486], [-8.994, 8.308, 16.414], [-7.011, 6.345, 16.482], [-5.034, 4.206, 16.587], [-14.939, 10.432, 16.496], [-12.924, 8.314, 16.544], [-10.972, 6.302, 16.478], [-8.993, 10.373, 18.34], [-7.013, 8.315, 18.34], [-5.033, 6.258, 18.34], [-14.934, 12.431, 18.34], [-12.953, 10.373, 18.34], [-10.973, 8.315, 18.34], [-8.993, 6.258, 18.34], [-7.013, 12.431, 18.34], [-5.033, 10.373, 18.34], [-14.934, 8.315, 18.34], [-12.953, 14.488, 18.34], [-10.973, 12.431, 18.34], [-8.993, 12.431, 20.286], [-7.013, 10.373, 20.286], [-5.033, 8.315, 20.286], [-14.934, 14.488, 20.286], [-12.953, 12.431, 20.286], [-10.973, 10.373, 20.286], [-8.993, 8.315, 20.286], [-7.013, 6.258, 20.286], [-5.033, 4.2, 20.286], [-14.934, 10.373, 20.286], [-12.953, 8.315, 20.286], [-10.973, 6.258, 20.286]]}, "structure_relaxed_by_DFT": {"cell_angstrom": [[0.0, 8.231, 0.0], [-11.88, 4.115, 0.0], [0.0, 0.0, 25.786]], "elements": ["Al", "Al", "Al", "Al", "Al", "O", "O", "O", "O", "O", "O", "O", "O", "O", "O", "O", "O", "O", "O", "O", "Al", "Al", "Al", "Al", "Al", "Al", "Al", "Al", "Al", "Al", "O", "O", "O", "O", "O", "O", "O", "O", "O", "O", "O", "O", "O", "O", "O", "Al", "Al", "Al", "Al", "Al", "Al", "Al", "Al", "Al", "Al", "O", "O", "O", "O", "O", "O", "O", "O", "O", "O", "O", "O", "O", "O", "O", "Al", "Al", "Al", "Al", "Al", "Al", "Al", "Al", "Al", "Al", "O", "O", "O", "O", "O", "O", "O", "O", "O", "O", "O", "O", "O", "O", "O", "Al", "Al", "Al", "Al", "Al", "Pd", "Pd", "Pd", "Pd", "Pd", "Pd", "Pd", "Pd", "Pd", "Pd", "Pd", "Pd", "Pd", "Pd", "Pd", "Pd", "Pd", "Pd", "Pd", "Pd", "Pd", "Pd", "Pd", "Pd", "Pd", "Pd", "Pd", "Pd", "Pd", "Pd", "Pd", "Pd", "Pd", "Pd", "Pd", "Pd", "Pd", "Pd", "Pd", "Pd", "Pd", "Pd", "Pd", "Pd", "Pd", "Pd", "Pd", "Pd"], "positions_angstrom": [[-7.13, 6.857, 5.5], [-9.506, 10.972, 5.5], [-0.002, 2.741, 5.5], [-2.378, 6.857, 5.5], [-4.754, 2.741, 5.5], [-3.252, 5.422, 5.658], [-5.628, 9.538, 5.658], [-8.004, 5.422, 5.658], [-10.38, 9.538, 5.658], [-0.876, 1.307, 5.658], [-5.45, 6.817, 5.659], [-7.826, 10.933, 5.659], [-10.203, 6.817, 5.659], [-0.698, 6.817, 5.659], [-3.074, 2.702, 5.659], [-5.559, 4.216, 5.658], [-7.935, 8.332, 5.658], [-10.311, 4.216, 5.658], [-0.807, 4.216, 5.658], [-3.183, 8.332, 5.658], [-7.13, 4.114, 6.536], [-9.506, 8.229, 6.536], [-0.002, 8.229, 6.536], [-2.378, 4.114, 6.536], [-4.754, 8.229, 6.536], [-4.754, 5.486, 6.803], [-7.13, 9.601, 6.803], [-9.506, 5.486, 6.803], [-0.002, 5.486, 6.803], [-2.378, 1.37, 6.803], [-3.855, 4.111, 7.804], [-6.231, 8.226, 7.804], [-8.607, 4.111, 7.804], [-10.983, 8.226, 7.804], [-1.479, 8.226, 7.804], [-8.763, 6.952, 7.804], [-11.139, 11.067, 7.804], [-1.635, 2.836, 7.804], [-4.011, 6.952, 7.804], [-6.387, 2.836, 7.804], [-6.394, 5.396, 7.804], [-8.77, 9.512, 7.804], [-11.146, 5.396, 7.804], [-1.641, 5.396, 7.804], [-4.017, 9.512, 7.804], [-7.128, 6.859, 8.661], [-9.504, 10.974, 8.661], [0.0, 2.744, 8.661], [-2.376, 6.859, 8.661], [-4.752, 2.744, 8.661], [-7.13, 4.116, 9.124], [-9.501, 8.233, 9.131], [-0.003, 0.001, 9.126], [-2.376, 4.117, 9.128], [-4.752, 8.232, 9.132], [-5.662, 6.864, 9.99], [-8.027, 10.966, 9.983], [-10.405, 6.863, 9.986], [-0.911, 6.859, 9.99], [-3.269, 2.736, 9.986], [-7.866, 8.142, 10.015], [-10.234, 4.02, 9.958], [-0.74, 4.028, 10.016], [-3.111, 8.136, 9.983], [-5.488, 4.022, 9.976], [-7.867, 5.592, 9.986], [-10.238, 9.695, 9.986], [-0.747, 1.475, 9.987], [-3.11, 5.587, 9.992], [-5.494, 9.698, 9.985], [-4.754, 5.488, 10.956], [-7.122, 9.618, 10.961], [-9.512, 5.475, 10.948], [0.01, 5.504, 10.96], [-2.384, 1.364, 10.959], [-7.122, 6.851, 11.242], [-9.514, 10.987, 11.226], [0.019, 2.741, 11.24], [-2.394, 6.866, 11.242], [-4.747, 2.748, 11.228], [-6.246, 5.543, 12.13], [-8.637, 9.686, 12.157], [-11.012, 5.525, 12.089], [-1.498, 5.567, 12.171], [-3.899, 1.424, 12.118], [-4.029, 4.16, 12.087], [-6.434, 8.269, 12.177], [-8.793, 4.16, 12.087], [-11.146, 8.271, 12.146], [-1.7, 8.274, 12.148], [-3.98, 6.781, 12.12], [-6.31, 2.645, 12.127], [-8.7, 6.758, 12.157], [-11.092, 10.892, 12.084], [-1.548, 2.641, 12.172], [-7.132, 4.111, 12.523], [-9.464, 8.242, 12.62], [-0.018, 8.23, 12.547], [-2.372, 4.119, 12.544], [-4.755, 8.244, 12.656], [-8.984, 10.417, 14.511], [-7.034, 8.314, 14.419], [-5.036, 6.188, 14.454], [-14.893, 12.436, 14.516], [-12.953, 10.337, 14.471], [-11.014, 8.313, 14.521], [-8.995, 6.18, 14.476], [-7.028, 12.42, 14.881], [-5.051, 10.398, 14.513], [-14.923, 8.302, 14.814], [-12.968, 14.504, 14.477], [-11.001, 12.427, 14.759], [-9.024, 12.43, 16.49], [-7.009, 10.274, 16.417], [-5.022, 8.298, 16.35], [-14.947, 14.421, 16.417], [-12.974, 12.421, 16.436], [-10.982, 10.327, 16.41], [-8.992, 8.302, 16.35], [-7.001, 6.348, 16.397], [-5.028, 4.199, 16.502], [-14.943, 10.432, 16.401], [-12.929, 8.308, 16.463], [-10.984, 6.298, 16.404], [-8.995, 10.369, 18.225], [-7.015, 8.311, 18.225], [-5.035, 6.254, 18.225], [-14.935, 12.427, 18.225], [-12.955, 10.369, 18.225], [-10.975, 8.311, 18.225], [-8.995, 6.254, 18.225], [-7.015, 12.427, 18.225], [-5.035, 10.369, 18.225], [-14.935, 8.311, 18.225], [-12.955, 14.484, 18.225], [-10.975, 12.427, 18.225], [-8.995, 12.427, 20.171], [-7.015, 10.369, 20.171], [-5.035, 8.311, 20.171], [-14.935, 14.484, 20.171], [-12.955, 12.427, 20.171], [-10.975, 10.369, 20.171], [-8.995, 8.311, 20.171], [-7.015, 6.254, 20.171], [-5.035, 4.196, 20.171], [-14.935, 10.369, 20.171], [-12.955, 8.311, 20.171], [-10.975, 6.254, 20.171]]}, "notes_on_the_results": {"warnings": ["The ceramic's top, from which the height is taken, is at its highest Al, and 0.38 Å above the bare face's. Of the atoms in its outer 1 Å, 5 of 5 Al have risen by 0.24 to 0.38 Å. The rest have kept their heights within 0.1 Å."]}, "run_times": ["search of a film's placings with PET-MAD (148 atoms): 77 s on 16 vCPUs (AMD EPYC).", "r²SCAN+rVV10 relaxation of a slab, 5 runs (48 to 148 atoms): 41 to 171 s each on 16 vCPUs (AMD EPYC, Intel Xeon).", "r²SCAN+rVV10 levels of a slab (148 atoms): 375 s on 16 vCPUs (Intel Xeon)."]}